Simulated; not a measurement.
{"formula": "Tl2Cu3(SeO3)6", "space_group": "P-1", "property": "refractive index and optical absorption", "method": {"name": "r²SCAN by independent particles, moved to HSE06's gap, without excitons, local fields, phonons or spin–orbit coupling", "program": "dft", "known_error": "We have no test on magnets, and in our tests on 54 other crystals with direct gaps over 1.2 eV, it missed the refractive index measured below the gap by 3% on average."}, "notes": ["The onsets share the error of HSE06's gap. In our tests on nine magnetic oxides of copper, HSE06's gap was always wider than the measured one, by 1.4 eV on average.", "The remaining notes are on the crystal's structure and ground state.", "r²SCAN can choose the wrong magnetic order, or give one to a crystal that really has none."], "caution": "Some of these results are doubtful; see the notes after them.", "values": {"refractive_index_at_long_wavelengths": 1.95, "electronic_permittivity": 3.78, "refractive_index_at_589_nm": 2.0, "refractive_index_at_589_nm_by_polarisation": {"at 55° from c": 1.92, "at 42° from c": 1.99, "at 36° from b": 2.1}, "birefringence_at_long_wavelengths": 0.146, "birefringence_at_589_nm": 0.177, "abbe_number": 21, "onset_of_direct_absorption_at_1_per_μm_eV": 3.56, "onset_above_band_gap_eV": 0.08, "onset_of_direct_absorption_at_10_per_μm_eV": 3.74, "direct_absorption_at_589_nm_per_μm": 0, "efficiency_of_an_ideal_solar_cell_0.5_μm_thick_by_direct_absorption_percent": 1.0}, "structure": {"cell": {"a": 4.742, "b": 9.697, "c": 10.106, "alpha": 67.35, "beta": 82.03, "gamma": 79.16}, "sites": [["Tl", "2i", 0.44, 0.3165, 0.6787], ["Cu", "1a", 0, 0, 0], ["Cu", "2i", 0.2065, 0.527, 0.0894], ["Se", "2i", 0.0852, 0.0764, 0.6509], ["Se", "2i", 0.3113, 0.6475, 0.6738], ["Se", "2i", 0.3793, 0.2158, 0.0357], ["O", "2i", 0.0203, 0.9643, 0.8255], ["O", "2i", 0.0731, 0.7462, 0.36], ["O", "2i", 0.104, 0.3609, 0.0388], ["O", "2i", 0.1288, 0.4946, 0.7295], ["O", "2i", 0.2599, 0.1494, 0.9213], ["O", "2i", 0.3725, 0.6937, 0.0964], ["O", "2i", 0.4233, 0.4214, 0.4252], ["O", "2i", 0.4329, 0.1056, 0.6402], ["O", "2i", 0.4829, 0.6244, 0.8192]], "relaxed_in": "r²SCAN", "starting_structure": "a measured one from the Crystallography Open Database"}, "ground_state": {"method": "r²SCAN", "program": "dft", "energy_above_hull_meV_per_atom": 0, "magnetic_order": "antiferromagnetic"}, "notes_on_the_results": {"notes": ["Every transition is moved up by 2.15 eV, which makes the least direct gap 3.56 eV, as in HSE06. The band gap in HSE06 is 3.48 eV, and without phonons nothing is absorbed between the two.", "The transition across r²SCAN's least direct gap is weak: its Kane energy 2|p|²/m is 0.08 eV, as a mean over polarisations. No transition at that point up to 3.0 eV higher has a mean Kane energy of 1 eV.", "Some polarisation reaches 1 per μm at 3.56 eV, and at 3.72 eV all of them do, a spread of 0.16 eV.", "Up to 11 eV, the mean ε₂, smoothed, has peaks of 1.4 at 4.0 eV, 2.3 at 6.4 eV and 4.2 at 8.6 eV.", "The shift exceeds the gap that it corrects, so the strength of the absorption near the edge is uncertain. Where that absorption is strong, the index is uncertain too, even at long wavelengths. In a magnet one shift for all transitions is crude, and those within an ion's own shell, which colour many such crystals, are missing. Local fields, which are strong in a molecule or a molecular ion, would lower the index most along its bonds, and can halve the birefringence. If p, d or f levels of Tl form a band edge, spin–orbit coupling mixes them, which can brighten a weak or forbidden transition, though not one that parity forbids, and can shrink the spread between polarisations.", "The remaining notes are on the crystal's structure and ground state.", "Without a U, the gap in r²SCAN of a compound with moments on an open d shell can be several times too narrow."]}, "run_times": {"this_property": ["HSE06 single point with band energies (58 atoms, 6 k-points, bands at 3 k-points, spin-polarised): 13 min on 32 vCPUs (AMD EPYC).", "r²SCAN single point with independent-particle optics, 2 runs (58 atoms, 56 k-points, spin-polarised): 8.3 min (1 k-point for the optics, 74 empty bands) and 78 min (177 empty bands) on 16 vCPUs (Intel Xeon).", "Together these used 30 vCPU-hours."]}}